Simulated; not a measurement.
{"formula": "La2MgAlSe5", "space_group": "Cmc2_1", "property": "Bader charges", "method": {"name": "r²SCAN+rVV10, with Bader's analysis of the density", "program": "our DFT code", "known_error": "In our tests on over 100 crystals, our DFT code's and VASP's mean charges of an element differed by 0.01 e in the median, and by about 0.3 e at most, in perchlorates, where our DFT code's match a calculation with all the electrons."}, "notes": ["Sites are numbered by element in the order of the structure's list, and are given only where an element's atoms differ by 0.05 e or more.", "A Bader charge is not an oxidation state: in a salt it's usually smaller, and in an alloy it also counts how the atoms share the space.", "Our own script averages the atoms' charges, and gives any maximum of the density on a bond between two like atoms of a non-metal or metalloid to those atoms.", "Electrons between the atoms, as in an electride, count as an atom's unless the density has a maximum there."], "values": {"mean_charges_e": {"La": 1.71, "Mg": 1.68, "Al": 2.21, "Se": -1.46}, "charges_of_unlike_sites_e": {"La1": 1.67, "La2": 1.75, "Se1": -1.53, "Se2": -1.42, "Se3": -1.54, "Se4": -1.41, "Se5": -1.41}, "mean_basin_volumes_Å3": {"La": 22.5, "Mg": 6.1, "Al": 6.0, "Se": 32.7}}, "structure": {"cell": {"a": 3.99, "b": 17.724, "c": 12.489}, "sites": [["La", "4a", 0, 0.1204, 0], ["La", "4a", 0, 0.1338, 0.3545], ["Mg", "4a", 0, 0.2032, 0.6526], ["Al", "4a", 0, 0.4421, 0.2443], ["Se", "4a", 0, 0.0403, 0.6389], ["Se", "4a", 0, 0.2928, 0.0091], ["Se", "4a", 0, 0.3155, 0.3094], ["Se", "4a", 0, 0.3518, 0.6757], ["Se", "4a", 0, 0.4948, 0.9094]], "relaxed_in": "r²SCAN+rVV10", "starting_structure": "a calculated one from the Alexandria database"}, "ground_state": {"method": "r²SCAN+rVV10", "program": "our DFT code", "energy_above_hull_meV_per_atom": 86, "magnetic_order": "none"}, "run_times": {"this_property": ["Our DFT code, r²SCAN+rVV10 single point with Bader charges (18 atoms, 240 k-points): 47 s on 16 vCPUs (AMD EPYC)."]}}